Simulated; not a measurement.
{"formula": "La2CuAu4Al3", "space_group": "P-4m2", "property": "orbital make-up of the electronic states", "method": {"name": "r²SCAN, with Löwdin's projections of the states", "program": "our DFT code", "known_error": "In our tests on 61 crystals, our DFT code and VASP agreed within 0.05 eV on a centre and 1 point on a share nine times in ten, but another choice of orbitals often changes a share by 10 to 60% of itself, and typically moves a centre by 0.1 eV, or by 0.3 for an early metal's d and 0.7 for a metal's p."}, "notes": ["Our DFT code projects the states on free atoms' orbitals, made orthogonal by Löwdin's method, and our own script averages over energy, so counts and shares are approximate.", "A shell's centre is the mean energy of the middle 80% of its filled states, over all its element's atoms, and its marks are the means around their 10% and 90% points. Its count includes its share of the bonds, so a formally empty shell has one too.", "Energies are from the Fermi level, and states are counted down to −12 eV, or −17 for La 5d and Al 3p. A shell may have gaps between its marks, so its centre is a mean and needn't be a level. Weight in a distant band can pull a mark far out, and the centre too.", "Densities of states are of both spins, and are converged to about 5%, except beside narrow peaks and in dips. Those at the Fermi level are averaged over about 0.1 eV, so beside a steep edge they take in its tail.", "The rest of the states lies in shells that aren't named, such as most elements' outer s, or in no orbital, as between the atoms. Most metals' empty p shells aren't projected on, so their neighbours' counts and shares take in part of that weight.", "The d shell of La is wide enough to take in part of the neighbours' states, so its weight in the filled states and at the Fermi level can be too high.", "The f shell of La is empty in the free atom, so its count is mixed in from other states, and its weight in the filled states and at the Fermi level depends much on the projection.", "These states are calculated without spin–orbit coupling, which would split Au 5d."], "values": {"filled_shells": {"La 5d": {"electrons_per_atom": 2.2, "centre_eV": -2.37, "lower_mark_eV": -6.5, "upper_mark_eV": -0.2}, "La 4f": {"electrons_per_atom": 0.2, "centre_eV": -1.89, "lower_mark_eV": -5.5, "upper_mark_eV": -0.2}, "Cu 3d": {"electrons_per_atom": 9.8, "centre_eV": -2.55, "lower_mark_eV": -4.1, "upper_mark_eV": -1.9}, "Au 5d": {"electrons_per_atom": 9.6, "centre_eV": -5.28, "lower_mark_eV": -6.3, "upper_mark_eV": -3.9}, "Al 3p": {"electrons_per_atom": 2.4, "centre_eV": -2.89, "lower_mark_eV": -6.4, "upper_mark_eV": -0.3}}, "states_at_the_fermi_level_per_eV_per_atom": 0.48, "mean_states_per_eV_per_atom_in_ranges_from_the_fermi_level": {"−1.5 to 0 eV": 0.51, "−0.3 to 0 eV": 0.62, "0 to 0.3 eV": 0.57, "0 to 1.5 eV": 0.44}, "shares_at_the_fermi_level_percent": {"La 5d": 36, "Al 3p": 34, "Au 5d": 8, "La 4f": 4, "Cu 3d": 2, "the rest": 16}, "states_at_the_fermi_level_per_eV_per_atom_of_its_element": {"La 5d": 0.87, "La 4f": 0.086, "Cu 3d": 0.11, "Au 5d": 0.092, "Al 3p": 0.54}}, "structure": {"cell": {"a": 4.482, "c": 10.245}, "sites": [["La", "2g", 0, 0.5, 0.2424], ["Cu", "1a", 0, 0, 0], ["Au", "1c", 0.5, 0.5, 0.5], ["Au", "1d", 0, 0, 0.5], ["Au", "2g", 0, 0.5, 0.8736], ["Al", "1b", 0.5, 0.5, 0], ["Al", "2g", 0, 0.5, 0.6279]], "relaxed_in": "r²SCAN", "starting_structure": "a calculated one from the Alexandria database"}, "ground_state": {"method": "r²SCAN", "program": "our DFT code", "energy_above_hull_meV_per_atom": 41, "magnetic_order": "none"}, "notes_on_the_results": {"notes": ["Within 1.5 eV of the Fermi level the density of states, per eV and atom and averaged over about 0.1 eV, is highest (0.69) at −0.20 eV. It stays above half of that from −1.38 to +1.03 eV. Within 1.5 eV of the Fermi level it is lowest (0.32) at the lower end of that range."]}, "run_times": {"this_property": ["Our DFT code, r²SCAN single point with density of states (10 atoms, 256 k-points, 1,575-point k-mesh for the density of states): 35 s on 16 vCPUs (AMD EPYC)."]}}